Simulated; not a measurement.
{"step": "C2H6* → C2H5* + H*", "face": "Mo(321)", "about": "Part of a network of reactions for the thermal atomic layer deposition of Mo on itself. The slab was cut from the crystal at rev-vdW-DF2's lattice (a = 3.149 Å), and is 8.2 Å thick, with its lowest 45% of atoms held. It has narrow (110) terraces, between close-packed steps. In rev-vdW-DF2's tests of this slab with Cl, CO and an adatom, a finer k-mesh than the energies' moved an energy of adsorption by up to 0.02 eV (0.9%), a wider cell (where the site was the same) by 0.010 eV (0.5%), and more held layers by 0.007 eV (0.4%), where the percentages are of those energies' mean size.", "method": "Plane-wave PAW DFT in our DFT code. rev-vdW-DF2 made the structures and vibrations, from starts that learned potentials proposed, and r²SCAN+rVV10, optB88-vdW and RPBE are single points on those structures. optB88-vdW is close kin to rev-vdW-DF2, so their agreement shows little, and RPBE has no dispersion, so it binds large fragments too weakly. A star marks what is adsorbed. Each fragment is alone in its cell on a clean face, where a film that grows is crowded and rough. Energies are electronic, with no zero-point energy unless they say so. The slab is Mo66, with its lowest 30 atoms held, in a cell of 1.11 nm² by 25 Å, with a dipole correction. Its k-mesh is 2×2 shifted for structures and 3×3 for energies, which are extrapolated from a Gaussian smearing of 0.2 eV. Each energy had a search for lower electronic states. rev-vdW-DF2's also tested for a magnet, and the other methods have spin only where it found one. Wavenumbers are with the slab held still, so by the reduced mass the stretch of a bond to one of its atoms is too low, by up to about half where that atom is much the lighter. Reactants and products are each at their lowest found, and apart, from runs that aren't among those timed here. Free molecules and solids were relaxed in rev-vdW-DF2 too, in cells and meshes of their own, and each method has one cutoff for them and the slab. Atoms count as bonded within 1.22 times the sum of their covalent radii plus 0.1 Å, and hollows of different stacking aren't told apart.", "search": "The learned potential PET-MAD began 18 scans and 40 guesses with the bonds half made, and refined the lowest, which it also tried at 24 other places. Another learned potential climbed from 32 copies of the lowest tops. DFT tried 3 of the lowest paths, and a lower one may exist. Moves between sites and conformers are taken to be faster than the step. One calculator jumped between all these structures, which is the likely cause of any warning on its trajectory's energy.", "known_errors": ["Against 15 barriers of small molecules on Ru, Rh, Ir and NiAl, derived from measurements (three are those of functionals that match molecular beams, one of them RPBE), the mean absolute error was 0.41 eV (46% of the mean size) in rev-vdW-DF2, 0.50 (55%) in r²SCAN+rVV10, 0.35 (39%) in optB88-vdW and 0.16 (18%) in RPBE. On average rev-vdW-DF2 put the 7 from the gas 0.56 eV (77%) too low, the 5 splittings on the surface 0.29 eV (31%) too low and the 3 recombinations 0.28 eV (22%) too high. In rev-vdW-DF2, 29 differences between them of over 0.2 eV (0.87 on average) were 58% off, and 86% had the right sign. So rev-vdW-DF2 missed our pass mark (0.2 eV and 25%, with differences under 50% off and 85% right in sign). RPBE met it. Trends between faces are barely tested. No measured case had a halogen, a precursor or a large ligand, or was on Mo or a silicide.", "A random 162 steps were searched again on PET-MAD alone, about three times as hard and from another seed. In rev-vdW-DF2 its top was over 0.1 eV lower (about 14% of a typical barrier) in 24, and that much higher in 11. Only 10 of the lower ones were converged saddles that lead to the products, and those were at most 0.5 eV lower.", "As a test of the program alone, VASP made r²SCAN+rVV10 single points on the same structures for 1099 steps of smaller fragments without spin. Its barriers differed from our DFT code's by a mean 0.004 eV (0.6% of their mean size), and by at most 0.03."], "outcome": "The top is a saddle that was converged on DFT's forces, with a negative curvature along its mode. DFT relaxations from its two sides gave the structures before and after it. Those could stop at 0.05 eV/Å, so either may be a shelf and no true minimum.", "top_above_the_reactants_eV": {"rev-vdW-DF2": 0.48, "r²SCAN+rVV10": 0.42, "optB88-vdW": 0.59, "RPBE": 0.69, "range": "0.27 eV, 50% of their mean size (0.17 eV without RPBE)"}, "top_above_the_free_molecule_eV": {"rev-vdW-DF2": 0.1, "r²SCAN+rVV10": -0.08, "optB88-vdW": 0.19, "RPBE": 0.83, "range": "0.91 eV, 303% of their mean size (0.27 eV without RPBE)", "signs": "differ"}, "reaction_energy_eV": {"rev-vdW-DF2": -0.91, "r²SCAN+rVV10": -1.07, "optB88-vdW": -0.85, "RPBE": -0.73, "range": "0.34 eV, 38% of their mean size (0.22 eV without RPBE)", "signs": "agree"}, "rates": {"about": "By transition-state theory, at kT/h over the highest in free energy of the top and the two sides, with no tunnelling, diffusion or count of equivalent paths. Where two fragments meet, a constant is per site, and is to be multiplied by both coverages. The adsorbate's atoms vibrate harmonically on a rigid slab, with imaginary modes and those under 50 cm⁻¹ raised to that, which understates the entropy of what is loosely bound.", "°C": [200, 300, 400], "forward": {"rev-vdW-DF2_zero_point_change_to_the_top_eV": -0.15, "rev-vdW-DF2_prefactor_over_the_top_at_300_°C_per_s": "4.4e+11", "log10_rate_constant_per_s": {"rev-vdW-DF2": [8.2, 8.8, 9.2], "r²SCAN+rVV10": [8.7, 9.3, 9.6], "optB88-vdW": [7.0, 7.8, 8.4], "RPBE": [6.0, 7.0, 7.7], "range": [2.7, 2.3, 1.9], "range_without_RPBE": [1.7, 1.5, 1.2]}}, "backward": {"rev-vdW-DF2_zero_point_change_to_the_top_eV": 0.0, "rev-vdW-DF2_prefactor_over_the_top_at_300_°C_per_s": "1.0e+13", "log10_rate_constant_per_s": {"rev-vdW-DF2": [-1.8, 0.9, 2.7], "r²SCAN+rVV10": [-2.9, -0.1, 1.9], "optB88-vdW": [-2.3, 0.4, 2.3], "RPBE": [-2.0, 0.6, 2.5], "range": [1.1, 1.0, 0.8], "range_without_RPBE": [1.1, 1.0, 0.8]}}, "from_the_gas": {"about": "Of an ideal gas that is trapped at every collision, and then either leaves or takes this step, on 15 sites a nm².", "collisions_per_site_and_s_at_10_Pa": [15000.0, 13000.0, 12000.0], "log10_chance_per_collision": {"rev-vdW-DF2": [-2.8, -2.8, -2.7], "r²SCAN+rVV10": [-1.0, -1.2, -1.4], "optB88-vdW": [-3.8, -3.6, -3.4], "RPBE": [-10.6, -9.2, -8.2], "range": [9.6, 8.0, 6.8], "range_without_RPBE": [2.8, 2.4, 2.0]}}}, "in_rev-vdW-DF2": {"apart": {"C2H6*": "C to 1 Mo", "C2H5*": "C to 2 Mo; C to 1 Mo; H to 1 Mo", "H*": "H to 2 Mo"}, "along_the_path": {"before": {"eV_against_the_top_on_the_structures_mesh": -0.45, "parting_C1–H4_Å": 1.12, "bonded": "no bond to the slab"}, "top": {"eV_against_the_top_on_the_structures_mesh": 0.0, "parting_C1–H4_Å": 1.38, "bonded": "C to 2 Mo; H to 2 Mo; C to 1 Mo; H to 1 Mo"}, "after": {"eV_against_the_top_on_the_structures_mesh": -0.78, "parting_C1–H4_Å": 2.44, "bonded": "C to 2 Mo; H to 3 Mo; C to 1 Mo; H to 1 Mo"}}, "at_the_top": {"bonds_to_the_slab_Å": {"C1–Mo(s)": [2.37, 2.66], "H4–Mo(s)": [1.9, 2.15], "C5–Mo(s)": [2.5], "H6–Mo(s)": [2.02]}, "own_bonds_Å": {"C1–H2": 1.12, "C1–H3": 1.1, "C1–H4": 1.38, "C1–C5": 1.52, "C5–H6": 1.16, "C5–H7": 1.1, "C5–H8": 1.1}, "bader_charge_e": -0.27, "bader_charges_e": {"C1": -0.23, "H2": -0.0, "H3": 0.06, "H4": -0.1, "C5": -0.05, "H6": -0.04, "H7": 0.04, "H8": 0.05}, "work_function_eV": {"clean": 4.45, "with_it": 3.79}, "d_band_centre_of_the_bonded_atoms_when_clean_eV": -0.15, "largest_move_of_a_slab_atom_Å": 0.18, "wavenumbers_cm-1": "765i 77 110 145 183 273 423 647 835 969 1005 1035 1139 1190 1310 1376 1396 1527 1558 2291 2737 2961 2995 3036", "structure_Å": "C1 0.00 0.00 2.17; H2 1.02 -0.46 2.23; H3 -0.63 -0.54 2.89; H4 -0.62 -0.65 1.14; C5 0.04 1.50 2.44; H6 -0.53 2.19 1.71; H7 -0.45 1.75 3.39; H8 1.07 1.89 2.43; Mo(s) -0.76 0.95 0.14; Mo(s) 1.18 -1.04 0.03"}}, "notes": ["In RPBE the reactant lies above the free molecule at this structure, so that method's rates here mean little.", "No barrier was sought between the gas and its adsorbed state."], "run_times": ["a search for a fragment's poses with the learned potential PET-MAD (74 atoms): 112 s on 16 vCPUs (AMD EPYC).", "a search for a step's saddles with the learned potential PET-MAD (74 atoms): 741 s on 16 vCPUs (AMD EPYC).", "rev-vdW-DF2 search for a saddle and its ends in our DFT code, with the learned potential PET-MAD choosing the steps (74 atoms): 2,429 s on 16 vCPUs (Intel Xeon).", "rev-vdW-DF2 relaxation of a slab in our DFT code (66 atoms): 29 s on 16 vCPUs (AMD EPYC).", "rev-vdW-DF2 single point on a slab in our DFT code, with a search for lower electronic states, 3 runs (66 to 74 atoms): 16 to 315 s each on 16 vCPUs (AMD EPYC).", "r²SCAN+rVV10 single point on a slab in our DFT code, with a search for lower electronic states, 2 runs (66 to 74 atoms): 117 to 197 s each on 16 vCPUs (AMD EPYC).", "optB88-vdW single point on a slab in our DFT code, with a search for lower electronic states, 2 runs (66 to 74 atoms): 36 to 54 s each on 16 vCPUs (AMD EPYC).", "RPBE single point on a slab in our DFT code, with a search for lower electronic states, 2 runs (66 to 74 atoms): 34 to 145 s each on 16 vCPUs (AMD EPYC, Intel Xeon).", "searches for saddles and their ends with a learned potential, and not DFT (74 atoms): 21 s on one shared H100.", "rev-vdW-DF2 force constants of an adsorbate by finite differences in our DFT code, 2 runs (74 atoms): 384 to 570 s each on 16 vCPUs (AMD EPYC, Intel Xeon)."]}